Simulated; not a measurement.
{"formula": "Ca5(BO3)3F", "space_group": "Cm", "property": "the gap, split-off energies, and Rashba and valley splittings of an insulator", "method": {"name": "a study of the band edges with spin–orbit coupling, starting from the crystal as relaxed in r²SCAN", "program": "dft", "settings": {"functional": "r2SCAN"}, "run_in": "r²SCAN with spin–orbit coupling", "as_run": ["The DFT code calculated the crystal again in r²SCAN with spin–orbit coupling, self-consistently and with no atom moved."], "in_general": "The DFT code finds the band edges self-consistently with spin–orbit coupling, on the ground state's structure. A Rashba or other linear coefficient is half the slope at which the spins' branches part, from where time reversal joins them. In r²SCAN, split-off energies lie typically 5% under the measurements in Carrier and Wei (arXiv:cond-mat/0403409). One giant Rashba splitting matches Sakano's photoemission (arXiv:1205.3005). The gaps are too narrow. The DFT code gives the levels and spins. Our own scripts take their differences and slopes, and take the crystal field out of a split-off energy by Hopfield's model."}, "notes": ["The DFT code calculated the crystal again in r²SCAN with spin–orbit coupling, self-consistently and with no atom moved."], "structure": {"cell": {"a": 8.122, "b": 16.041, "c": 3.534, "beta": 100.77}, "sites": [["Ca", "2a", 0, 0, 0], ["Ca", "4b", 0.112, 0.3824, 0.2933], ["Ca", "4b", 0.235, 0.1783, 0.6357], ["B", "2a", 0.3542, 0, 0.6758], ["B", "4b", 0.4194, 0.304, 0.0495], ["O", "2a", 0.1822, 0, 0.5869], ["O", "4b", 0.0569, 0.1453, 0.06], ["O", "4b", 0.2639, 0.3272, 0.8476], ["O", "4b", 0.4321, 0.2282, 0.2368], ["O", "4b", 0.4413, 0.0742, 0.7212], ["F", "2a", 0.7952, 0, 0.3928]], "relaxed_in": "r²SCAN", "starting_structure": "a measured one from the Crystallography Open Database"}, "values": {"band_gap_with_spin–orbit_coupling_in_r²SCAN_in_eV": 4.91, "split-off_energy_of_the_valence_edge_in_r²SCAN_in_eV": null, "spin_splitting_at_the_valence_edge_in_r²SCAN_in_meV": 0, "linear_coefficient_of_the_valence_edge's_spin_splitting_in_r²SCAN_in_eV_Å": 0.01, "share_of_Rashba's_pattern_in_the_valence_edge's_spins_in_r²SCAN_in_%": 0, "share_of_the_valence_edge's_spins_on_one_axis_in_r²SCAN_in_%": null, "overall_share_of_the_valence_edge's_spins_on_one_axis_in_r²SCAN_in_%": null, "split-off_energy_of_the_conduction_edge_in_r²SCAN_in_eV": null, "spin_splitting_at_the_conduction_edge_in_r²SCAN_in_meV": 0, "linear_coefficient_of_the_conduction_edge's_spin_splitting_in_r²SCAN_in_eV_Å": 0.0, "share_of_Rashba's_pattern_in_the_conduction_edge's_spins_in_r²SCAN_in_%": 0, "share_of_the_conduction_edge's_spins_on_one_axis_in_r²SCAN_in_%": null, "overall_share_of_the_conduction_edge's_spins_on_one_axis_in_r²SCAN_in_%": null, "valley_splitting_of_the_valence_edge_in_r²SCAN_in_meV": 0}, "notes_on_the_results": {"notes": ["Band gap with the coupling: 4.91 eV, direct, at Γ, against 4.91 eV without it.", "Without the coupling, neither edge is a threefold level that lies clear of the other bands, so no split-off energy is given.", "Spins at the valence edge: the band's two branches lie within 1 meV of each other. Near Γ they have no splitting that is linear in k, or one with a coefficient under 0.05 eV Å.", "Spins at the conduction edge: the band's two branches lie within 1 meV of each other. Near Γ they have no splitting that is linear in k, or one with a coefficient under 0.05 eV Å."]}, "run_times": {"this_calculation": ["r²SCAN+SOC single point with band energies (18 atoms, 48 k-points, with a search for the band edges over many further k-points): 61 s on 16 vCPUs (Intel Xeon)."]}}